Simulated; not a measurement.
{"formula": "FeRhPt6", "space_group": "P4/mmm", "property": "orbital make-up of the electronic states", "method": {"name": "r²SCAN, with Löwdin's projections of the states", "program": "our DFT code", "known_error": "In our tests on 61 crystals, our DFT code and VASP agreed within 0.05 eV on a centre and 1 point on a share nine times in ten, but another choice of orbitals often changes a share by 10 to 60% of itself, and typically moves a centre by 0.1 eV, or by 0.3 for an early metal's d and 0.7 for a metal's p."}, "notes": ["Our DFT code projects the states on free atoms' orbitals, made orthogonal by Löwdin's method, and our own script averages over energy, so counts and shares are approximate.", "A shell's centre is the mean energy of the middle 80% of its filled states, over all its element's atoms, and its marks are the means around their 10% and 90% points. Its count includes its share of the bonds, so a formally empty shell has one too.", "Energies are from the Fermi level, and states are counted down to −12 eV. A shell may have gaps between its marks, so its centre is a mean and needn't be a level. Weight in a distant band can pull a mark far out, and the centre too.", "Densities of states are of both spins, and are converged to about 5%, except beside narrow peaks and in dips. Those at the Fermi level are averaged over about 0.1 eV, so beside a steep edge they take in its tail.", "The rest of the states lies in shells that aren't named, such as most elements' outer s, or in no orbital, as between the atoms. Most metals' empty p shells aren't projected on, so their neighbours' counts and shares take in part of that weight.", "These states are calculated without spin–orbit coupling, which would split Pt 5d.", "The remaining notes are on the crystal's structure and ground state.", "r²SCAN puts the magnetic metals Cr, Fe and Co too low in energy beside many of their compounds, so one that has been made can seem unstable, most of all where that element is among its competing phases.", "The magnetic orders were compared without spin–orbit coupling, which is strong on Rh, and can change which is lowest.", "r²SCAN can give a metal moments that are too large, or that the real one lacks, and can choose the wrong order."], "values": {"filled_shells": {"Fe 3d": {"electrons_per_atom": 6.4, "centre_eV": -3.99, "lower_mark_eV": -6.1, "upper_mark_eV": -1.2}, "Rh 4d": {"electrons_per_atom": 8.2, "centre_eV": -2.52, "lower_mark_eV": -5.7, "upper_mark_eV": -0.4}, "Pt 5d": {"electrons_per_atom": 8.9, "centre_eV": -3.63, "lower_mark_eV": -6.2, "upper_mark_eV": -1.0}}, "states_at_the_fermi_level_per_eV_per_atom": 0.99, "mean_states_per_eV_per_atom_in_ranges_from_the_fermi_level": {"−1.5 to 0 eV": 1.08, "−0.3 to 0 eV": 1.1, "0 to 0.3 eV": 0.95, "0 to 1.5 eV": 0.8}, "shares_at_the_fermi_level_percent": {"Pt 5d": 61, "Rh 4d": 23, "Fe 3d": 9, "the rest": 7}, "states_at_the_fermi_level_per_eV_per_atom_of_its_element": {"Fe 3d": 0.7, "Rh 4d": 1.83, "Pt 5d": 0.81}}, "structure": {"cell": {"a": 5.529, "c": 3.884}, "sites": [["Fe", "1a", 0, 0, 0], ["Rh", "1c", 0.5, 0.5, 0], ["Pt", "2f", 0, 0.5, 0], ["Pt", "4k", 0.2473, 0.2473, 0.5]], "relaxed_in": "r²SCAN", "starting_structure": "a calculated one from the Alexandria database"}, "ground_state": {"method": "r²SCAN", "program": "our DFT code", "energy_above_hull_meV_per_atom": 32, "magnetic_order": "ferromagnetic"}, "notes_on_the_results": {"notes": ["Within 1.5 eV of the Fermi level the density of states, per eV and atom and averaged over about 0.1 eV, is highest (1.40) at −0.40 eV. Within 1.5 eV of the Fermi level it is lowest (0.34) at the upper end of that range."]}, "run_times": {"this_property": ["Our DFT code, r²SCAN single point with density of states (8 atoms, 441 k-points, 2,448-point k-mesh for the density of states, spin-polarised): 41 s on 16 vCPUs (AMD EPYC)."]}}